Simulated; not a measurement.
{"formula": "Cs3AuF6", "space_group": "P4/mnc", "property": "refractive index and optical absorption", "method": {"name": "r²SCAN by independent particles, moved to HSE06's gap, without excitons, local fields, phonons or spin–orbit coupling", "program": "dft", "known_error": "In our tests on 54 crystals with direct gaps over 1.2 eV, it missed the refractive index measured below the gap by 3% on average, while Abbe numbers were about a quarter too high, and absorption near the edge was often only half the measured."}, "notes": ["If p, d or f levels of Au form a band edge, spin–orbit coupling mixes them, which can brighten a weak or forbidden transition, though not one that parity forbids, and can shrink the spread between polarisations.", "If this gap lies between the filled and the empty d levels of Au, excitations within that shell can absorb light far below it.", "The onsets share the error of HSE06's gap. In our one test on a compound with trivalent Cu, Ag or Au, the mixed-valent AgO, HSE06's gap was a few tenths of an eV narrower than the measured one, though it often overstates other metals' gaps between d levels.", "The remaining notes are on the crystal's structure and ground state.", "In our tests on compounds of Rh, Ir, Pd, Pt or Au with oxygen or a halogen, the gap in r²SCAN was typically 30 to 50% narrower than HSE06's, which may itself be too wide."], "caution": "Some of these results are doubtful; see the notes after them.", "structure": {"cell": {"a": 6.268, "c": 11.473}, "sites": [["Cs", "2a", 0, 0, 0], ["Cs", "4d", 0, 0.5, 0.25], ["Au", "2b", 0, 0, 0.5], ["F", "4e", 0, 0, 0.2489], ["F", "8h", 0.1976, 0.4391, 0]], "relaxed_in": "r²SCAN", "starting_structure": "a calculated one from the Alexandria database"}, "values": {"refractive_index_at_long_wavelengths": 1.56, "electronic_permittivity": 2.44, "refractive_index_at_589_nm": 1.58, "refractive_index_at_589_nm_by_polarisation": {"across c": 1.61, "along c": 1.52}, "birefringence_at_long_wavelengths": 0.083, "birefringence_at_589_nm": 0.091, "abbe_number": 53, "onset_of_direct_absorption_at_1_per_μm_eV": 4.81, "onset_above_band_gap_eV": 1.49, "onset_of_direct_absorption_at_10_per_μm_eV": 6.39, "direct_absorption_at_589_nm_per_μm": 0, "efficiency_of_an_ideal_solar_cell_0.5_μm_thick_by_direct_absorption_percent": 0.2}, "ground_state": {"method": "r²SCAN", "program": "dft", "energy_above_hull_meV_per_atom": 15, "magnetic_order": "none"}, "notes_on_the_results": {"notes": ["Every transition is moved up by 1.55 eV, which makes the least direct gap 3.37 eV, as in HSE06. The band gap in HSE06 is 3.32 eV, and without phonons nothing is absorbed between the two.", "The transition across r²SCAN's least direct gap, at Z, is forbidden or nearly so: its Kane energy 2|p|²/m is under 0.01 eV. The first transition at that point whose mean Kane energy is 1 eV or more lies 3.00 eV higher.", "Direct absorption that is under 1 per μm, but can still matter in a thick piece, begins at the least direct gap of 3.37 eV.", "Some polarisation reaches 1 per μm at 4.80 eV, but from 5.20 to 6.07 eV none does, and only at 6.87 eV do they all. By axis, it is first reached at 4.80 eV across c and 6.87 eV along c. In between, the strongest absorption falls back to 0.00 per μm, at 5.58 eV.", "Up to 10 eV, the mean ε₂, smoothed by 0.1 eV, has peaks of 0.14 at 5.0 eV, 0.84 at 6.8 eV and 2.3 at 7.8 eV.", "Spin–orbit coupling, which is left out, widens the least direct gap by 0.08 eV, and may move the onsets by as much.", "A weaker band lies below the main absorption, and the onset at 1 per μm may be either's.", "In hindsight, the test on AgO probably shows no error of HSE06's."]}, "run_times": {"this_property": ["HSE06 single point with band energies (20 atoms, 18 k-points, bands at 4 k-points): 16 s on 16 vCPUs (AMD EPYC).", "r²SCAN single point with independent-particle optics (20 atoms, 75 k-points, 172 bands, k·p interpolation between the k-points): 1.7 min on 4 vCPUs (Intel Xeon).", "r²SCAN single point with independent-particle optics (20 atoms, 75 k-points, 1 k-point for the optics, 34 empty bands): 36 s on 4 vCPUs (Intel Xeon).", "Together these used 14 vCPU-minutes."]}}